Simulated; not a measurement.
{"formula": "MgO", "crystal": "MgO", "space_group": "Fm-3m", "property": "how much a point defect lowers the lattice thermal conductivity", "of": {"defect": "Sb on Mg's site", "site": "4a (0, 0, 0)", "charge": 3, "unpaired_electrons": 0, "guest's_distance_from_that_site_in_r²SCAN_Å": 0.0, "masses_amu": {"Sb": 121.8, "Mg": 24.3}, "1e20_per_cm3_as_percent_of_the_atoms": 0.092}, "series": ["Defects on Mg's site in MgO, at a charge of +3, as scatterers of heat", "Sb on Mg's site in MgO, at each charge, as a scatterer of heat", "Sb on Mg's site in different crystals, at a charge of +3, as a scatterer of heat"], "method": {"programs": "VASP 6.6.1 for the forces, phono3py 4.13 for three-phonon scattering and the Boltzmann equation, FourPhonon 1.3 for four-phonon scattering, and our own scripts for the sum over the three lowest branches, isotope scattering (by Tamura's formula), relaxations, force constants and T-matrix", "steps": ["The defect's spin and starting structure were taken from a separate search of ours in VASP, among several structures. By that search's energies in r²SCAN, set against HSE06's band edges, this is its stable charge for Fermi levels from 0 to 3.04 eV above the valence-band top, in a gap of 6.54 eV.", "It was relaxed in r²SCAN in supercells of 64 and 216 sites, and from r²SCAN's structure in HSE06 and in PBEsol in 64, each at that method's own lattice constants, in a uniform background charge. Since one k-point can distort a defect in the small supercell, r²SCAN relaxed it there with 4 symmetric ones, and the force that one alone then leaves was taken out of the other two methods' relaxations. Its distances and stretching constants are given for the large supercell in r²SCAN, and for the small one in the other two.", "In each of those, force constants were calculated for the guest and its first neighbours, and for any far-moved or spin-bearing atoms and their neighbours, by moves of ±0.02 Å, with symmetry used for equivalent atoms. In r²SCAN's small supercell that was done for the nearest 19 atoms, out to about the second neighbours, and every method takes the outer ones' part from there. HSE06 and PBEsol take the change from the small supercell to the large one from r²SCAN. Further out, to about 8 Å, the change in the force constants comes from the defect's strain and the pure crystal's third-order constants.", "Each phonon's rate of scattering is the T-matrix's, which holds to all orders for one defect in an endless crystal (after Mingo and others, 2010). It's averaged over the defect's orientations, multiplied by the concentration, and added to the phonon's other rates. A rate that is given for a frequency is a weighted mean over the phonons within about 12% of it, each scaled to it as the fourth power (or within about 20% and as the square, for the pure crystal's). So near a sharp resonance it can be far from the rate at that very frequency. Mass and bonds interfere, so their separate parts don't add up to the whole. A resonance here is a frequency at which one scattering channel's phase shift rises through an odd multiple of π/2, where that channel scatters as strongly as it can. It may be sharp or very broad, and is counted only if the shift goes on by at least 0.1π before it falls back. The shifts are found with the crystal's spectrum smoothed over about 0.2% of its highest frequency, so a resonance that needs a sharper feature of that spectrum, such as a flat band's edge, isn't counted. In 200 tests on coarser grids of frequencies and wavevectors, 96% gave the same result within 3%. In the others the lowest resonance moved by up to 60%, or was found on only one grid.", "The pure crystal was relaxed in each method, at 0 K and with no thermal expansion. HSE06's was relaxed in r²SCAN with the hybrid's change in the forces and stress added, as found in a supercell of 64 atoms.", "Its harmonic force constants come from moving each atom by ±0.02 Å, in r²SCAN in a supercell of 216 atoms. HSE06's and PBEsol's are those, plus the method's own difference from r²SCAN in 64 atoms. Each supercell has one k-point, away from Γ, and a cutoff of 420 eV. The dipoles' long-range part has VASP's Born charges in PBEsol, and the electronic permittivity in r²SCAN from our DFT code. It's multiplied by 1.01 in HSE06 and 0.92 in PBEsol, as fitted to their distant force constants.", "Its third- and fourth-order constants were fitted to the forces in small, randomly shaken supercells, in r²SCAN and in PBEsol. HSE06 has no fit of its own. It takes r²SCAN's, with the third order multiplied by 0.98, the ratio of the two methods' cubic forces in one shaken supercell.", "The conductivity is the lattice's alone, with three-phonon, four-phonon and natural isotope scattering, and is a mean over directions unless one is named. Relaxation times were summed over a mesh of 29,791 wavevectors, except in the three lowest branches, which our own script summed over 6,000 distinct ones that crowd towards Γ. There the three- and four-phonon rates are interpolated, with the three-phonon ones near Γ calculated on meshes two and four times as fine. For longer waves than were calculated, both are taken to fall as the square of the frequency. What the full solution of the Boltzmann equation adds to the relaxation times' result was taken from a mesh of 9,261 wavevectors, and the tunnelling between branches was added."], "known_error": "This method missed our pass mark against measurements at 300 K. For 11 impurities that give few free carriers, r²SCAN's added thermal resistivity is typically off by a factor of 1.6, either way, where the mark was 1.5. The worst three are off by 2.5 to 3, and the conductivity itself typically by 22%. Of 21 pairs of their samples that differ clearly, 15 are in the right order. A twelfth impurity gave no result. No oxide is in that check. It's much worse for dopants that give free carriers. For five in Si, 3C-SiC and GaN, the measured added resistivity is typically four times r²SCAN's, and can be far more, probably because the carriers' own scattering is left out. So these values aren't those of a crystal with that many free carriers. The change in the force constants is cut off beyond the nearest atoms, in every method alike. Against r²SCAN's own forces for a frozen sound wave, on ten dopants, that put the bonds' part of the scattering off by about 10% in the middle of the acoustic band, and by a typical factor of 1.5 (2.7 at worst) at the lowest frequencies tested, either way. Against published calculations of 12 defects, r²SCAN's added resistivity is within 40% for nine. For three shallow dopants it's about two to four times smaller than theirs, which we haven't explained."}, "results": {"r²SCAN": {"mean_conductivity_at_300_K_without_free_carriers_W_per_m_K": {"pure": 50.4, "1e17 per cm³": 50.3, "1e18 per cm³": 50.0, "1e19 per cm³": 47.4, "1e20 per cm³": 33.3, "1e21 per cm³": 12.9}, "defects_per_cm3_that_lower_it_by": {"a tenth": 1.8e+19, "half": 2.3e+20}, "with_1e20_defects_per_cm3": {"fall_at_300_K_percent": 34, "added_thermal_resistivity_at_300_K_m_K_per_kW": 10, "conductivity_at_300_K_with_part_of_the_scattering_W_per_m_K": {"the change of mass alone": 40.6, "the change of the bonds alone": 40.4}, "other_conductivities_W_per_m_K": {"at 200 K": {"pure": 81.8, "with_defects": 45.1}, "at 400 K": {"pure": 36.0, "with_defects": 26.4}, "at 600 K": {"pure": 22.3, "with_defects": 18.3}, "with boundaries that limit free paths to 20 nm, at 300 K": {"pure": 19.7, "with_defects": 15.1}, "with boundaries that limit free paths to 100 nm, at 300 K": {"pure": 32.9, "with_defects": 22.2}, "with boundaries that limit free paths to 1000 nm, at 300 K": {"pure": 44.2, "with_defects": 28.5}}, "below_which_half_of_the_heat_is_carried_by_relaxation_times_at_300_K": {"frequency_THz": {"pure": 6.9}, "free_path_nm": {"pure": 33}}, "mean_scattering_rates_of_phonons_at_300_K_per_ns": {"2 THz": {"by_the_defects": 2.2, "by_their_mass_alone": 2.4, "by_their_bonds_alone": 0.6, "in_the_pure_crystal": 55}, "3 THz": {"by_the_defects": 16, "by_their_mass_alone": 32, "by_their_bonds_alone": 2.6, "in_the_pure_crystal": 140}, "4 THz": {"by_the_defects": 120, "by_their_mass_alone": 400, "by_their_bonds_alone": 6.1, "in_the_pure_crystal": 300}, "6 THz": {"by_the_defects": 190, "by_their_mass_alone": 68, "by_their_bonds_alone": 49, "in_the_pure_crystal": 330}, "8 THz": {"by_the_defects": 150, "by_their_mass_alone": 29, "by_their_bonds_alone": 140, "in_the_pure_crystal": 370}, "12 THz": {"by_the_defects": 230, "by_their_mass_alone": 21, "by_their_bonds_alone": 230, "in_the_pure_crystal": 540}}}, "lowest_resonance": {"frequency_THz": 5.1}, "the_guest's_neighbours": [{"to": "6 O", "distance_Å": 1.99, "stretching_constant_eV_per_Å2": 12.2}], "Mg's_neighbours_in_the_pure_crystal": [{"to": "6 O", "distance_Å": 2.1, "stretching_constant_eV_per_Å2": 1.4}], "principal_stiffnesses_against_moving_that_atom_alone_eV_per_Å2": {"Sb": [43.0, 43.0, 43.0], "Mg in the pure crystal": [12.3, 12.3, 12.3]}}, "HSE06": {"mean_conductivity_at_300_K_without_free_carriers_W_per_m_K": {"pure": 51.2, "1e17 per cm³": 51.2, "1e18 per cm³": 50.9, "1e19 per cm³": 48.2, "1e20 per cm³": 33.7, "1e21 per cm³": 12.9}, "defects_per_cm3_that_lower_it_by": {"a tenth": 1.8e+19, "half": 2.2e+20}, "with_1e20_defects_per_cm3": {"fall_at_300_K_percent": 34, "added_thermal_resistivity_at_300_K_m_K_per_kW": 10, "conductivity_at_300_K_with_part_of_the_scattering_W_per_m_K": {"the change of mass alone": 41.1, "the change of the bonds alone": 40.8}, "other_conductivities_W_per_m_K": {"at 200 K": {"pure": 83.3, "with_defects": 45.5}, "at 400 K": {"pure": 36.7, "with_defects": 26.8}, "at 600 K": {"pure": 22.6, "with_defects": 18.5}, "with boundaries that limit free paths to 20 nm, at 300 K": {"pure": 19.8, "with_defects": 15.2}, "with boundaries that limit free paths to 100 nm, at 300 K": {"pure": 33.2, "with_defects": 22.3}, "with boundaries that limit free paths to 1000 nm, at 300 K": {"pure": 44.8, "with_defects": 28.7}}, "below_which_half_of_the_heat_is_carried_by_relaxation_times_at_300_K": {"frequency_THz": {"pure": 6.8}, "free_path_nm": {"pure": 34}}, "mean_scattering_rates_of_phonons_at_300_K_per_ns": {"2 THz": {"by_the_defects": 2.5, "by_their_mass_alone": 2.5, "by_their_bonds_alone": 0.79, "in_the_pure_crystal": 53}, "3 THz": {"by_the_defects": 18, "by_their_mass_alone": 33, "by_their_bonds_alone": 3.5, "in_the_pure_crystal": 130}, "4 THz": {"by_the_defects": 140, "by_their_mass_alone": 400, "by_their_bonds_alone": 8.0, "in_the_pure_crystal": 290}, "6 THz": {"by_the_defects": 180, "by_their_mass_alone": 68, "by_their_bonds_alone": 67, "in_the_pure_crystal": 330}, "8 THz": {"by_the_defects": 160, "by_their_mass_alone": 29, "by_their_bonds_alone": 140, "in_the_pure_crystal": 370}, "12 THz": {"by_the_defects": 230, "by_their_mass_alone": 21, "by_their_bonds_alone": 230, "in_the_pure_crystal": 540}}}, "lowest_resonance": {"frequency_THz": 5.0}, "the_guest's_neighbours": [{"to": "6 O", "distance_Å": 1.98, "stretching_constant_eV_per_Å2": 12.1}], "Mg's_neighbours_in_the_pure_crystal": [{"to": "6 O", "distance_Å": 2.1, "stretching_constant_eV_per_Å2": 1.3}], "principal_stiffnesses_against_moving_that_atom_alone_eV_per_Å2": {"Sb": [44.2, 44.2, 44.2], "Mg in the pure crystal": [12.3, 12.3, 12.3]}}, "PBEsol": {"mean_conductivity_at_300_K_without_free_carriers_W_per_m_K": {"pure": 50.5, "1e17 per cm³": 50.5, "1e18 per cm³": 50.2, "1e19 per cm³": 47.4, "1e20 per cm³": 32.7, "1e21 per cm³": 12.2}, "defects_per_cm3_that_lower_it_by": {"a tenth": 1.7e+19, "half": 2.1e+20}, "with_1e20_defects_per_cm3": {"fall_at_300_K_percent": 35, "added_thermal_resistivity_at_300_K_m_K_per_kW": 11, "conductivity_at_300_K_with_part_of_the_scattering_W_per_m_K": {"the change of mass alone": 40.6, "the change of the bonds alone": 39.6}, "other_conductivities_W_per_m_K": {"at 200 K": {"pure": 81.1, "with_defects": 43.5}, "at 400 K": {"pure": 36.2, "with_defects": 26.1}, "at 600 K": {"pure": 22.3, "with_defects": 18.1}, "with boundaries that limit free paths to 20 nm, at 300 K": {"pure": 20.0, "with_defects": 15.2}, "with boundaries that limit free paths to 100 nm, at 300 K": {"pure": 33.5, "with_defects": 22.2}, "with boundaries that limit free paths to 1000 nm, at 300 K": {"pure": 44.8, "with_defects": 28.3}}, "below_which_half_of_the_heat_is_carried_by_relaxation_times_at_300_K": {"frequency_THz": {"pure": 6.9}, "free_path_nm": {"pure": 30}}, "mean_scattering_rates_of_phonons_at_300_K_per_ns": {"2 THz": {"by_the_defects": 2.6, "by_their_mass_alone": 2.7, "by_their_bonds_alone": 0.72, "in_the_pure_crystal": 55}, "3 THz": {"by_the_defects": 20, "by_their_mass_alone": 39, "by_their_bonds_alone": 3.0, "in_the_pure_crystal": 150}, "4 THz": {"by_the_defects": 160, "by_their_mass_alone": 400, "by_their_bonds_alone": 6.9, "in_the_pure_crystal": 290}, "6 THz": {"by_the_defects": 160, "by_their_mass_alone": 62, "by_their_bonds_alone": 61, "in_the_pure_crystal": 310}, "8 THz": {"by_the_defects": 160, "by_their_mass_alone": 26, "by_their_bonds_alone": 140, "in_the_pure_crystal": 350}, "12 THz": {"by_the_defects": 240, "by_their_mass_alone": 20, "by_their_bonds_alone": 240, "in_the_pure_crystal": 550}}}, "lowest_resonance": {"frequency_THz": 4.9}, "the_guest's_neighbours": [{"to": "6 O", "distance_Å": 2.0, "stretching_constant_eV_per_Å2": 11.1}], "Mg's_neighbours_in_the_pure_crystal": [{"to": "6 O", "distance_Å": 2.1, "stretching_constant_eV_per_Å2": 1.3}], "principal_stiffnesses_against_moving_that_atom_alone_eV_per_Å2": {"Sb": [40.4, 40.4, 40.4], "Mg in the pure crystal": [11.8, 11.8, 11.8]}}}, "agreement": "At 300 K, 1e20 of these defects per cm³ lower the mean conductivity by 34% in r²SCAN, 34% in HSE06 and 35% in PBEsol. So the methods agree closely on the added resistivity, whose largest value is 1.07 times the smallest. Beside that of the Mg that it replaces, the guest's mean stiffness is 249% higher in r²SCAN, 261% higher in HSE06 and 243% higher in PBEsol. In every method the changes of mass and of the bonds scatter about equally. The lowest resonance is at 5.1 THz in r²SCAN, 5.0 THz in HSE06 and 4.9 THz in PBEsol.", "structure": {"host": {"cell_in_Å": {"r²SCAN": {"a": 4.193}, "HSE06": {"a": 4.197}, "PBEsol": {"a": 4.208}}, "sites_in_r²SCAN": [["Mg", "4a", 0.0, 0.0, 0.0], ["O", "4b", 0.5, 0.5, 0.5]], "starting_structure": "a measured one from the Crystallography Open Database"}, "the_guest's_place_in_r²SCAN_as_fractions_of_the_cell": [0.0, 0.0, 0.0], "nearby_atoms_in_r²SCAN_in_Å_from_the_guest_with_x_along_a_and_y_in_the_plane_of_a_and_b": [["Sb", 0.0, 0.0, 0.0], ["O", 0.0, 0.0, 1.99], ["O", 0.0, 1.99, 0.0], ["O", -1.99, 0.0, 0.0], ["O", 1.99, 0.0, 0.0], ["O", 0.0, -1.99, 0.0], ["O", 0.0, 0.0, -1.99], ["Mg", 2.18, 2.18, 0.0], ["Mg", -2.18, -2.18, 0.0], ["Mg", -2.18, 0.0, -2.18], ["Mg", 0.0, 2.18, -2.18], ["Mg", 2.18, 0.0, 2.18], ["Mg", 0.0, -2.18, 2.18], ["Mg", 2.18, -2.18, 0.0], ["Mg", 0.0, -2.18, -2.18], ["Mg", 2.18, 0.0, -2.18], ["Mg", -2.18, 2.18, 0.0], ["Mg", -2.18, 0.0, 2.18], ["Mg", 0.0, 2.18, 2.18]]}, "notes": {"on all the methods": ["These values are for this defect alone, spread at random, with no clusters or precipitates. The higher concentrations may be far more than the crystal can dissolve.", "A charged defect comes with free carriers or with other defects that balance its charge, and their own scattering is left out, as is any heat that carriers conduct. For a shallow dopant, the free carriers can scatter more than the dopant does.", "The charge's pull on the ions is included only within the supercell. In 16 tests in r²SCAN, carrying it on to 11 Å by Coulomb's law typically raised the added resistivity by about 10% (from −4 to +21%), so it's probably a little low here, unless other charges screen that pull. The rates at the lowest frequencies typically rose by half, and at most nearly threefold, while some others fell. In 56 more tests it moved the lowest resonance by over 10% in about a tenth, and at most by a factor of two.", "Spin–orbit coupling is left out.", "In r²SCAN, the added resistivity at 1e20 per cm³ changes by 0.81% without the finest mesh of wavevectors, by relaxation times, and by 1.1% if the second neighbours' own force constants come from the strain alone.", "The pure crystal's own force constants and scattering rates were calculated once beforehand, in 138 core-hours, which the runs below leave out.", "VASP prints its BRMIX warning once in a charged cell's first, rough run, since that starts from neutral atoms' density. That one is harmless."]}, "run_times": ["r²SCAN relaxation in VASP, 3 runs (64 to 216 atoms): 254 to 1,751 s each on 32 vCPUs (AMD EPYC).", "r²SCAN relaxation in VASP (64 atoms): 53 s on 16 vCPUs (AMD EPYC).", "r²SCAN force constants in VASP (64 atoms): 592 s on 16 vCPUs (AMD EPYC).", "the change in the force constants, and the supercell's stability, 4 runs: 2 to 3 s each on 4 vCPUs (AMD EPYC).", "r²SCAN force constants in VASP (216 atoms): 3,112 s on 32 vCPUs (AMD EPYC).", "the T-matrix, and the Boltzmann equation in phono3py, 3 runs: 341 to 514 s each on 16 vCPUs (AMD EPYC, Intel Xeon).", "the scattering's phase shifts, for any resonances, 3 runs: 71 to 84 s each on 16 vCPUs (AMD EPYC, Intel Xeon).", "HSE06 relaxation in VASP (64 atoms): 337 s on 16 vCPUs (AMD EPYC).", "HSE06 force constants in VASP (64 atoms): 980 s on 16 vCPUs (AMD EPYC).", "PBEsol relaxation in VASP (64 atoms): 45 s on 16 vCPUs (AMD EPYC).", "PBEsol force constants in VASP (64 atoms): 182 s on 16 vCPUs (AMD EPYC)."]}